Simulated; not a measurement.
{"formula": "Sr6SnO8", "space_group": "Fm-3m", "property": "doping limits", "method": {"name": "r²SCAN supercells of the charged native defects, at one k-point, corrected for their size, and set against HSE06's band edges", "program": "VASP 6.6.1, with our DFT code for the band edges and the permittivity, and pydefect 0.10.1 for the correction", "known_error": "Where two crystals' limits differed by 0.75 eV or more, the one with the lower value had reached the higher measured carrier density in 26 of 26 p-type pairs, mostly against three oxides, and 36 of 47 n-type ones, and in wide gaps the limits can be too hopeful by 0.7 eV or more."}, "notes": ["The limits are from vacancies of Sr, Sn and O; interstitial Sr, Sn and O; the antisites O on Sr, O on Sn, Sr on O, Sn on O, Sn on Sr and Sr on Sn. Net charges are in brackets, with any spin. With its electrons paired, each is taken at its usual charges, or, if it has none, at growing charges of both signs, up to one that is too great for it, and beyond 4 only as far as its ions' full charges lead. Unpaired electrons are tried where one of those states has a level for them. A listed state needn't be the defect's stable one anywhere in the gap, and at a high charge may include carriers that the host traps beside it. The supercell has 60 atoms, and its images lie 10.1 Å apart. There, at one mean-value k-point, away from Γ, VASP relaxed 94 defect structures with PBEsol, and then, with r²SCAN, each defect's best at each charge that it held. A relaxation stops, often at its first step in the second functional, once it is predicted to gain under 4 meV more in the first or 8 meV in the second, and that gain is counted. One that runs out of steps may have up to 50 meV left. The size correction (after Kumagai and Oba) uses a static permittivity of 12.1.", "A limit is the Fermi level at which the first of these native defects costs nothing, and says nothing of whether a dopant dissolves or is shallow.", "The remaining notes are on the crystal's structure and ground state.", "The gap in r²SCAN is typically 20 to 30% too narrow, by our tests."], "caution": "Some of these results are doubtful; see the notes after them.", "structure": {"cell": {"a": 10.135}, "sites": [["Sr", "24d", 0, 0.25, 0.25], ["Sn", "4a", 0, 0, 0], ["O", "8c", 0.25, 0.25, 0.25], ["O", "24e", 0.2105, 0, 0]], "relaxed_in": "r²SCAN", "starting_structure": "a calculated one, made by putting other elements into a structure from the Materials Project or the Crystallography Open Database and relaxing it with the learned potential PET-OMat"}, "values": {"host_band_gap_eV": 3.97, "p_type_limit_above_valence_band_eV": 1.52, "n_type_limit_below_conduction_band_eV": 0.02, "growth_for_these_limits": "the best for each doping"}, "ground_state": {"method": "r²SCAN", "program": "our DFT code", "energy_above_hull_meV_per_atom": 31, "magnetic_order": "none"}, "notes_on_the_results": {"notes": ["Aligned by the mean electrostatic potential, HSE06's valence-band top lies 0.79 eV below r²SCAN's, and its conduction-band bottom 0.28 eV above r²SCAN's, whose gap is 2.90 eV with the supercell's settings. These values leave out spin–orbit coupling, which hardly changes the ground state's gap. The chemical potentials are bounded by the crystal's competing phases, calculated in our DFT code with r²SCAN at 0 K, and by O₂ at 1000 K and 1 bar, with free energies from CODATA and the NIST-JANAF tables. Any lower form of its own formula is ignored. These energies put the crystal 31 meV per atom above its competing phases of other formulas, so it is taken as level with them, which narrows the chemical potentials' range or fixes them.", "p-type limit: 1.52 eV, counted from the valence-band top into the gap. With the Fermi level there, interstitial Sr (2+) costs nothing. This is with chemical potentials, counted from the elements at 0 K, of −4.85 eV for Sr, −4.39 eV for Sn and −1.10 eV for O, in equilibrium with O₂ gas at 1000 K and 1 bar, solid SrO from the Materials Project and solid Sr₂SnO₄ from the Materials Project.", "In that growth, with the Fermi level at the valence-band top, the formation energies, in the order in which the donors would pin it, are −3.05 eV for interstitial Sr (2+), −3.67 eV for interstitial Sn (4+), −1.62 eV for Sn on Sr (2+), −3.05 eV for Sr on O (4+), −1.42 eV for the O vacancy (2+), −2.06 eV for interstitial Sn (3+, spin 1/2), −1.15 eV for Sr on O (3+, spin 1/2), −2.18 eV for Sn on O (6+), −1.13 eV for Sn on O (5+, spin 1/2), −0.40 eV for interstitial Sn (2+), −0.71 eV for Sn on O (4+), 0.97 eV for Sn on O (3+, spin 1/2), 1.51 eV for Sr on O (2+), 1.06 eV for the O vacancy (+, spin 1/2), 1.43 eV for Sn on Sr (+, spin 1/2), 3.51 eV for Sn on O (2+), 5.32 eV for O on Sn (+, spin 3/2) and 6.53 eV for Sn on O (+, spin 1/2). Interstitial Sr (2+) has 6 O at 2.60 to 2.70 Å.", "n-type limit: 0.02 eV, counted from the conduction-band bottom into the gap. With the Fermi level there, Sr on Sn (2−) costs nothing. The mean of this limit and that from DD-RSH-CAM's edge is too near zero to tell whether n-type doping is hindered. This is with chemical potentials, counted from the elements at 0 K, of −2.65 eV for Sr, 0.00 eV for Sn and −3.30 eV for O, in equilibrium with elemental Sn, solid SrO from the Materials Project and solid Sr₂SnO₄ from the Materials Project.", "In that growth, with the Fermi level at the conduction-band bottom, the formation energies, in the order in which the acceptors would pin it, are −0.04 eV for Sr on Sn (2−), 0.32 eV for the Sr vacancy (2−), 2.13 eV for the Sn vacancy (4−), 1.59 eV for interstitial O (2−), 3.31 eV for O on Sr (4−), 6.70 eV for O on Sn (6−), 3.45 eV for O on Sr (3−, spin 1/2), 3.57 eV for Sn on O (3−, spin 1/2), 3.58 eV for the Sn vacancy (3−, spin 1/2), 6.07 eV for O on Sn (5−, spin 1/2), 4.88 eV for O on Sn (4−), 5.37 eV for Sn on O (4−), 2.88 eV for Sn on O (2−, spin 1), 3.94 eV for O on Sr (2−), 6.30 eV for O on Sn (3−, spin 1/2), 2.31 eV for interstitial O (−, spin 1/2), 2.41 eV for Sr on Sn (−, spin 1/2), 2.93 eV for the Sr vacancy (−, spin 1/2), 3.03 eV for Sn on O (−, spin 3/2), 8.11 eV for O on Sn (2−, spin 1), 6.35 eV for O on Sr (−, spin 1/2) and 10.27 eV for O on Sn (−, spin 1/2). Where a defect costs more at a greater charge, by these energies it never takes that charge with the Fermi level in the gap. Sr on Sn (2−) has 6 O at 2.49 Å, where Sn had 6 O at 2.13 Å.", "HSE06 often falls short in a gap this wide. DD-RSH-CAM, a hybrid whose exact exchange follows the crystal's screening in r²SCAN, puts the band edges 5.7 eV apart, by our DFT code and without spin–orbit coupling. In oxides that is often 0.5 eV or more too wide. With its edges in place of HSE06's, the same defects would give a p-type limit of 2.74 eV and an n-type limit of 0.52 eV. In our tests on four oxides and nitrides, published n-type limits lay within about 0.2 eV of DD-RSH-CAM's, and three p-type ones between the two hybrids'.", "Interstitial Sr (3+), O on Sr (2+), O on Sr (+) and O on Sn (2+) are left out, since each doesn't hold that charge here, and takes electrons from the valence band or from distant atoms. Sr on O (2−) and Sr on O (−) are left out, since each doesn't hold that charge here, and gives electrons to the conduction band or to distant atoms. Whether a defect holds a charge was tested only in PBEsol or r²SCAN, so a state that is left out might be held with the Fermi level between r²SCAN's band edge and HSE06's. The n-type limit lies beyond r²SCAN's own band edge, so such a state could pin the Fermi level sooner. One of the runs for O on Sn (−, spin 1/2) gave no usable energy, so a cheaper form may have been missed. A hole or an electron in a wide orbital that is made of a band's own states is taken to move with that band's edge from r²SCAN to HSE06. The formation energies above include that change, which is 0.56 eV for Sn on O (4−)."]}, "run_times": {"this_property": ["Our DFT code, r²SCAN single point (15 atoms, 4×4×4 k-mesh): 11 s on 4 vCPUs (Intel Xeon 6975P-C).", "Our DFT code, HSE06 single point (15 atoms, 4×4×4 k-mesh): 19 s on 16 vCPUs (Intel Xeon 6975P-C).", "Our DFT code, r²SCAN single point with band energies (15 atoms, 4×4×4 k-mesh, bands at 4 k-points): 7 s on 4 vCPUs (Intel Xeon Platinum 8488C).", "Our DFT code, r²SCAN DFPT Γ-point phonons, permittivity and Born charges with their ground state (15 atoms, 4×4×4 k-mesh, further k-points of its own for the field's response): 35 s on 16 vCPUs (AMD EPYC).", "pydefect, finite-size charge corrections, 138 runs: 1 to 6 s each on 4 vCPUs, summing to 7.0 min.", "Our DFT code, r²SCAN DFPT permittivity and Born charges with their ground state (15 atoms, 4×4×4 k-mesh, further k-points of its own for the field's response): 12 s on 16 vCPUs (AMD EPYC).", "Our DFT code, RPA@r²SCAN dielectric matrix at one q-point with its ground state (15 atoms, 4 k-points, 1,086 empty bands, 150 eV screening cutoff): 27 s on 16 vCPUs (Intel Xeon).", "Our DFT code, DD-RSH-CAM single point (15 atoms, 4×4×4 k-mesh): 37 s on 16 vCPUs (Intel Xeon).", "Its runs, timed or not, include those on the perfect crystal, and any on an element, but not those behind its hull of competing phases."]}}